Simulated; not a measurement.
{"formula": "CaBiCuS3", "space_group": "P2_1/m", "property": "surface energy and band edges", "of": {"face": "(1 0 -1)", "termination": "Ca, with S at 1.12 Å beneath it as cut"}, "method": {"name": "r²SCAN on a slab, with HSE06 for the band edges that are marked so", "program": "dft", "known_error": "In our tests on ten faces, ionisation energies were on average 0.4 eV off in HSE06 and 0.8 in r²SCAN, and up to 1.1 and 1.7 too low (MgO), and seven faces' affinities 0.3 and 0.4 eV off on average, and up to 0.9 and 1.2; the surface energy is untested."}, "notes": ["The cut breaks 14.5 Ca–S (2.92 to 3.08 Å) bonds per nm², for the two new faces together.", "The slab is bare and stoichiometric. A learned potential (PET-OMat) chose its cut and starting positions, from which r²SCAN relaxed it, with its middle held. A reconstruction may have been missed.", "The remaining notes are on the crystal's structure and ground state.", "r²SCAN puts Cu's and Ag's filled d levels too high, so such a compound's gap is typically 0.6 to 1.1 eV too narrow, and can close.", "With spin–orbit coupling a gap in r²SCAN is usually too narrow, so it needn't be nearer the real one than the gap without."], "structure": {"cell": {"a": 8.256, "b": 3.881, "c": 8.512, "beta": 101.06}, "sites": [["Ca", "2e", 0.1717, 0.25, 0.2329], ["Bi", "2e", 0.6644, 0.25, 0.1734], ["Cu", "2e", 0.0818, 0.25, 0.5799], ["S", "2e", 0.099, 0.25, 0.8647], ["S", "2e", 0.5873, 0.25, 0.8367], ["S", "2e", 0.789, 0.25, 0.5041]], "relaxed_in": "r²SCAN", "starting_structure": "a calculated one from the Alexandria database", "slab": {"atoms": 36, "thickness_A": 19.4, "surface_cell": {"a": 3.88, "b": 10.66, "gamma": 90.0}}}, "values": {"surface_energy_J_per_m2": 0.52, "ionisation_energy_eV": 3.32, "electron_affinity_eV": 1.99, "ionisation_energy_hse06_eV": 3.9, "electron_affinity_hse06_eV": 1.92, "gap_at_face_eV": 1.33, "tensile_surface_stress_averaged_over_directions_N_per_m": -0.8, "outer_atoms_move_out_from_slab_middle_A": {"Ca": -0.56}}, "ground_state": {"method": "r²SCAN", "program": "dft", "energy_above_hull_meV_per_atom": 57, "magnetic_order": "none"}, "notes_on_the_results": {"notes": ["The values leave out spin–orbit coupling, which takes the crystal's gap from 1.33 to 0.60 eV, and can move both band edges."]}, "run_times": {"this_property": ["The learned potential PET-OMat, first guess at the structure, which DFT may not use (12 atoms): 10 s on 4 vCPUs (AMD EPYC).", "The learned potential PET-OMat, screening and relaxations of candidate slabs, 3 runs (at most 128 atoms): from 41 s (1 face) to 4.9 min (14 faces) on 16 vCPUs, summing to 6.5 min.", "r²SCAN relaxation in a fixed cell, 6 runs (10 k-points, cell with vacuum): from 10 s (24 atoms, 6 steps) to 21 s (36 atoms, 7 steps) on 16 vCPUs, summing to 85 s.", "r²SCAN single point, 9 runs: from 14 s (12 atoms, 54 k-points) to 53 s (24 atoms, 12 k-points, cell with vacuum) on 4 vCPUs (Intel Xeon), summing to 4.7 min.", "r²SCAN single point, 3 runs (36 atoms, cell with vacuum): from 13 s to 24 s (both of those: 18 k-points) on 16 vCPUs, summing to 50 s.", "r²SCAN single point with band energies, 3 runs (36 atoms, cell with vacuum): from 28 s to 37 s (both of those: 18 k-points, bands at 26 k-points) on 16 vCPUs (AMD EPYC), summing to 1.7 min.", "r²SCAN single point with band energies, 2 runs (12 atoms, bands at 1 k-point): 11 s (30 k-points) and 16 s (72 k-points) on 4 vCPUs (Intel Xeon).", "HSE06 single point with band energies (12 atoms, 72 k-points, bands at 3 k-points): 23 s on 16 vCPUs (AMD EPYC).", "HSE06 single point, 3 runs (24 atoms, 8 k-points, cell with vacuum): 23 to 59 s each on 16 vCPUs (AMD EPYC), summing to 1.8 min.", "Together these used 3.7 vCPU-hours.", "These runs were for 3 cuts of its faces together."]}}